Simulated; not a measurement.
{"formula": "CoSbS3", "space_group": "Pnma", "property": "point defect", "of": {"defect": "Pr on Sb's site"}, "method": {"name": "HSE06 supercell at one k-point, with the atoms held where r²SCAN left them after a search in PBEsol, and corrected for its size, with the 4f electrons of Pr held in the core, as many as Pr³⁺ has", "program": "VASP 6.6.1, with our DFT code for the band gap and the permittivities, and pydefect 0.10.1 for the correction", "known_error": "This sort of defect wasn't checked systematically, but donors' levels deeper than 0.1 eV were 0.3 eV from measured ones on average, and anion vacancies' 0.5 eV; any level at which the 4f shell of Pr gains or loses an electron is missing, and so is any charge that needs one."}, "notes": ["Charges from +2 to −2 were calculated, in a supercell of 80 atoms whose images lie 11.1 Å apart. There, at one mean-value k-point, away from Γ, VASP relaxed 15 defect structures with PBEsol, and then, with r²SCAN, the best at each charge that the defect held. A relaxation stops, often at its first step in the second functional, once it is predicted to gain under 4 meV more in the first or 8 meV in the second, and that gain is counted. One that runs out of steps may have up to 50 meV left. The size correction (after Kumagai and Oba) uses a static permittivity of 19 to 62 by axis.", "VASP then ran HSE06 on one of the defect's structures and on the perfect cell, with the atoms held. Those are the states that were stable in r²SCAN or might become so, and the hybrid hasn't tested any other charge. The valence-band top is the perfect cell's highest level, moved by r²SCAN's step from its k-point to the true top, and the gap of 1.1 eV is HSE06's by our DFT code. These values leave out spin–orbit coupling, which hardly changes the ground state's gap.", "The 4f electrons of Pr are held in the core, so any band edge, level or trapping that they would bring is left out.", "An electron that might trap itself beside it wasn't sought. Only the nearest neighbours are listed, so longer bonds may be left out.", "HSE06 may make the gap of a non-magnetic compound of Co far too wide, as it does pyrite's by over 1 eV, so levels may lie nearer one edge or both than is given."], "caution": "The crystal's structure or ground state is in some doubt; see the notes after the results.", "structure": {"cell": {"a": 8.502, "b": 3.537, "c": 12.551}, "sites": [["Co", "4c", 0.1565, 0.25, 0.0463], ["Sb", "4c", 0.0191, 0.25, 0.6653], ["S", "4c", 0.1831, 0.25, 0.4925], ["S", "4c", 0.2813, 0.25, 0.2067], ["S", "4c", 0.4991, 0.25, 0.5969]], "relaxed_in": "r²SCAN", "starting_structure": "a calculated one from the Alexandria database"}, "values": {"host_band_gap_eV": 1.05, "stable_charges": [0], "transition_levels": []}, "ground_state": {"method": "r²SCAN", "program": "our DFT code", "energy_above_hull_meV_per_atom": 36, "magnetic_order": "none"}, "notes_on_the_results": {"notes": ["The defect is neutral at every Fermi level, with no level found in the gap. No positive state was found to be stable in the gap. No negative state was found to be stable in the gap.", "Counting from the valence-band top, the study from r²SCAN's energies, in the same gap, has no level in the gap.", "At a charge of 0, it has 8 S at 2.86 to 3.11 Å, where Sb had 4 S at 2.51 to 2.99 Å, and lies 0.5 Å off the site.", "The remaining notes are on the crystal's structure and ground state.", "In r²SCAN, a gap as narrow as this crystal's is often half the real one, or less."]}, "run_times": {"this_property": ["Our DFT code, r²SCAN single point (20 atoms, 32 k-points): 16 s on 4 vCPUs (Intel Xeon).", "Our DFT code, r²SCAN single point (20 atoms, 165 k-points): 17 s on 16 vCPUs (Intel Xeon).", "Our DFT code, HSE06 single point with band energies (20 atoms, 48 k-points, bands at 5 k-points): 94 s on 32 vCPUs (AMD EPYC).", "Our DFT code, r²SCAN single point with band energies (20 atoms, 64 k-points, bands at 4 k-points): 33 s on 4 vCPUs (Intel Xeon).", "Our DFT code, r²SCAN DFPT Γ-point phonons, permittivity and Born charges with their ground state (20 atoms, 60 k-points, further k-points of its own for the field's response): 5.7 min on 16 vCPUs (Intel Xeon).", "Our DFT code, r²SCAN DFPT Γ-point phonons with their ground state (20 atoms, 240 k-points): 4.7 min on 16 vCPUs (Intel Xeon).", "pydefect, finite-size charge corrections, 12 runs: 2 to 4 s each on 4 vCPUs, summing to 30 s.", "Its runs, timed or not, include those on the perfect crystal, and the semilocal search for the defect's structures."]}}